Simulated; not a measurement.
{"formula": "InAl3P4", "space_group": "P-43m", "property": "point defect", "of": {"defect": "Al on In's site"}, "method": {"name": "r²SCAN supercell at one k-point, searched from several starting structures in PBEsol, corrected for its size, and set against HSE06's band edges, with the energies of the states that are stable or nearly so from a larger supercell of 96 atoms", "program": "VASP 6.6.1, with our DFT code for the band edges and the permittivity, and pydefect 0.10.1 for the correction", "known_error": "This sort of defect wasn't checked systematically, but donors' levels deeper than 0.1 eV were 0.4 eV from measured ones on average, and anion vacancies' 0.6 eV; formation energies were 0.5 eV off for Schottky and Frenkel pairs, nearly all in halides, and a like calculation of neutral oxygen vacancies was 0.8 eV off; those tests had no larger supercell."}, "notes": ["An electron that might trap itself beside it wasn't sought. Only the nearest neighbours are listed, so longer bonds may be left out. HSE06 often makes so wide a gap too narrow, by a few tenths of an eV or, in the widest, by over 2 eV, so levels may lie further from one edge or both than is given, and one just inside the true gap may be missed. The edges' error also passes into the formation energies of charged states, and of those with a shallow or localised carrier.", "The remaining notes are on the crystal's structure and ground state.", "The gap in r²SCAN is typically 20 to 30% too narrow, by our tests."], "caution": "Some of these results are doubtful; see the notes after them.", "values": {"host_band_gap_eV": 2.41, "stable_charges": [0], "transition_levels": [], "formation_energy_with_fermi_level_at_valence_band_top_eV": {"0": -0.06}, "formation_energy_with_fermi_level_in_mid_gap_eV": -0.06, "growth_for_these_energies": {"favours_the_defect": "most", "chemical_potentials_from_elements_at_0_K_eV": {"Al": -1.49, "In": -0.76}, "in_equilibrium_with": ["the phases into which the crystal would decompose, in its place", "solid AlP from the Materials Project"]}}, "structure": {"cell": {"a": 5.58}, "sites": [["In", "1a", 0, 0, 0], ["Al", "3c", 0, 0.5, 0.5], ["P", "4e", 0.261, 0.261, 0.261]], "relaxed_in": "r²SCAN", "starting_structure": "an ordered model of a disordered alloy, made by putting other elements into a structure from the Materials Project or the Crystallography Open Database and relaxing it with the learned potential PET-OMat"}, "ground_state": {"method": "r²SCAN", "program": "our DFT code", "energy_above_hull_meV_per_atom": 12, "magnetic_order": "none"}, "notes_on_the_results": {"notes": ["Charges from +2 to −2 were calculated, in a supercell of 48 atoms whose images lie 9.7 Å apart. There, at one mean-value k-point, away from Γ, VASP relaxed 14 defect structures with PBEsol, and then, with r²SCAN, the best at each charge that the defect held. A relaxation stops, often at its first step in the second functional, once it is predicted to gain under 4 meV more in the first or 8 meV in the second, and that gain is counted. One that runs out of steps may have up to 50 meV left. The size correction (after Kumagai and Oba) uses a static permittivity of 10.2.", "Aligned by the mean electrostatic potential, HSE06's valence-band top lies 0.30 eV below r²SCAN's, and its conduction-band bottom 0.05 eV above r²SCAN's, whose gap is 2.06 eV with the supercell's settings. Unless it is said below, a deep level stays put while those edges move, so its depth changes by that edge's shift.", "With r²SCAN, VASP also relaxed the states that are stable or nearly so in a larger supercell, of 96 atoms whose images lie 13.7 Å apart, and corrected them likewise. That changed their energies by +0.01 eV at 0. The results include those changes, while the structures and any other state's energy are the first cell's. Counting from the valence-band top, the first cell alone gave no level in the gap.", "The defect is neutral at every Fermi level, with no level in the gap.", "At a charge of 0, it has 4 P at 2.36 Å, where In had 4 P at 2.52 Å.", "These energies put the crystal 12 meV per atom above its competing phases of other formulas, which is within the functional's error, so it is taken as level with them, which narrows the chemical potentials' range or fixes them.", "With the Fermi level at the valence-band top, the formation energy is 1.31 eV at a charge of +2. By these runs that charge is never stable, and in a larger cell the defect may not keep it.", "When neutral it costs about nothing, so it mixes freely with the host."]}, "run_times": {"this_property": ["Our DFT code, r²SCAN single point (8 atoms, 54 k-points): 6 s on 4 vCPUs (AMD EPYC).", "Our DFT code, HSE06 single point (8 atoms, 54 k-points): 10 s on 16 vCPUs (AMD EPYC).", "Our DFT code, r²SCAN single point with band energies (8 atoms, 108 k-points, bands at 4 k-points): 5 s on 4 vCPUs (AMD EPYC).", "Our DFT code, r²SCAN DFPT Γ-point phonons, permittivity and Born charges with their ground state (8 atoms, 5×5×5 k-mesh, 5×5×5 k-mesh for the density and further k-points of its own for the field's response): 13 s on 16 vCPUs (AMD EPYC).", "pydefect, finite-size charge corrections, 13 runs: 2 to 3 s each on 4 vCPUs, summing to 31 s.", "Its runs, timed or not, include those on the perfect crystal, and any on an element, but not those behind its hull of competing phases."]}}